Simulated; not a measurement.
{"formula": "Ho7Rh3", "space_group": "P6_3mc", "property": "electric field gradients and quadrupole couplings", "method": {"name": "r²SCAN", "program": "our DFT code", "known_error": "In our tests on 74 crystals, 83 quadrupole couplings of various elements lay typically 10% from the measured ones, and within 25% four times in five, though small ones can be far off."}, "notes": ["The gradients are for atoms at rest. Vzz is the tensor's principal value of largest size. A site's number counts its element's sites in the structure's order.", "In our tests on five metals of lanthanides with 4f in the core, each relaxed in both codes, our DFT code's and VASP's gradients at atoms other than the lanthanide and Pt differed by up to a quarter, and small ones and their asymmetries by more.", "The remaining notes are on the crystal's structure and ground state.", "Ho is calculated as trivalent, with its 4f electrons held in the core, so their moment and levels are left out. Its PAW file is pslibrary's, regenerated with an added f projector that was set by agreement with VASP."], "caution": "Some of these results are doubtful; see the notes after them.", "structure": {"cell": {"a": 9.69, "c": 6.126}, "sites": [["Ho", "2b", "1/3", "2/3", 0], ["Ho", "6c", 0.1237, 0.8763, 0.2057], ["Ho", "6c", 0.4586, 0.5414, 0.5165], ["Rh", "6c", 0.1898, 0.8102, 0.7797]], "relaxed_in": "r²SCAN", "starting_structure": "a calculated one from the Materials Project"}, "values": {"sites": {"Ho1": {"Vzz_1e21_V_per_m2": null}, "Ho2": {"Vzz_1e21_V_per_m2": null}, "Ho3": {"Vzz_1e21_V_per_m2": null}, "Rh": {"Vzz_1e21_V_per_m2": 8.38, "asymmetry": 0.27, "Vzz_axis": "at 48° to its shortest bond (to Ho)"}}}, "ground_state": {"method": "r²SCAN", "program": "our DFT code", "energy_above_hull_meV_per_atom": 4, "magnetic_order_without_4f_moments": "none"}, "notes_on_the_results": {"notes": ["In 10²¹ V/m², Vzz comes out as −2.23 (asymmetry 0.00) at Ho1, +12.4 (asymmetry 0.81) at Ho2 and +11.8 (asymmetry 0.81) at Ho3. That isn't given as a value, since the 4f electrons are frozen as a round shell, which leaves out their own gradient.", "By Löwdin's projections, Rh's d orbitals hold 8.48 electrons, and dxy + dx²−y² − (dxz + dyz)/2 − dz² is +0.01, with z along the axis of Vzz. These counts move charge from anions to cations, so they compare only between sites with like neighbours, and to about 0.03 electron. A positive imbalance makes Vzz more positive, but uneven p orbitals, which aren't counted, often outweigh it.", "Where the asymmetry is near 1, Vzz's sign and axis say little."]}, "run_times": {"this_property": ["Our DFT code, r²SCAN single point with electric field gradients, 2 runs (20 atoms): 26 s (200 k-points) and 51 s (539 k-points) on 16 vCPUs (AMD EPYC).", "Our DFT code, r²SCAN single point (20 atoms, 200 k-points): 40 s on 16 vCPUs (AMD EPYC).", "Together these used 31 vCPU-minutes."]}}